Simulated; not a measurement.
{"formula": "RbI2", "space_group": "I4/mmm", "property": "relaxed structure and formation energy", "method": {"name": "r²SCAN+rVV10", "program": "our DFT code"}, "notes": ["A learned potential took the relaxation's first steps, and DFT finished it. No distortion of lower symmetry was looked for, except any that an order of spins or orbitals brings, so the crystal may be unstable against one.", "The values with spin–orbit coupling rest on a further run, with no atom moved. All the others leave it out. In our tests on six compounds, our DFT code and VASP differed by 0.01 eV per atom on average in the coupling's effect on the formation energy.", "The hull is built from a list of measured and predicted phases of these elements, in the same method. Most of those were relaxed by a learned potential and then loosely by DFT, which in a few left the potential's cell as it was.", "A label such as I1 counts that element's sites, in the structure's order.", "The formation energy is relative to bcc Rb and solid I₂.", "Our list of phases has no other structure of this formula, so none was compared.", "The gap of a halide in r²SCAN+rVV10 is typically 25 to 35% too narrow, by our tests.", "With spin–orbit coupling a gap in r²SCAN+rVV10 is usually too narrow, so it needn't be nearer the real one than the gap without."], "values": {"formation_energy_eV_per_atom": -1.138, "energy_above_hull_meV_per_atom": 35, "cohesive_energy_eV_per_atom": 2.38, "band_gap_eV": 1.67, "gap_is_direct": false, "least_direct_gap_eV": 1.75, "density_g_per_cm3": 3.99, "volume_Å3_per_atom": 47.12, "magnetic_order": "none", "formation_energy_with_spin_orbit_eV_per_atom": -1.127, "band_gap_with_spin_orbit_eV": 1.52, "least_direct_gap_with_spin_orbit_eV": 1.52, "dimensions_of_bonding": 3, "is_polar": false, "nearest_neighbours_Å": {"I–I": 2.89, "Rb–I": 3.63}, "neighbours": {"Rb": "9 I (4 at 3.63, 1 at 3.87 and 4 at 3.99 Å)", "I1": "1 I at 3.27 Å and 5 Rb (4 at 3.63 and 1 at 3.87 Å)", "I2": "2 I at 2.89 and 3.27 Å (180° apart) and 4 Rb at 3.99 Å"}, "lowest_mixture_of_other_formulas": [{"formula": "RbI3", "space_group": "Pnma", "share_of_atoms": 0.667, "formation_energy_eV_per_atom": -0.905, "structure_is_from": "the Materials Project"}, {"formula": "RbI", "space_group": "Fm-3m", "share_of_atoms": 0.333, "formation_energy_eV_per_atom": -1.71, "structure_is_from": "the Materials Project"}], "energy_above_that_mixture_meV_per_atom": 35}, "structure": {"cell": {"a": 4.835, "c": 24.19}, "sites": [["Rb", "4e", 0, 0, 0.145], ["I", "4e", 0, 0, 0.3051], ["I", "4e", 0, 0, 0.4403]], "relaxed_in": "r²SCAN+rVV10", "before_relaxation": {"source": "a calculated one, made by putting other elements into a structure from the Materials Project or the Crystallography Open Database and relaxing it with the learned potential PET-OMat", "space_group": "I4/mmm", "cell": {"a": 5.054, "c": 24.893}, "sites": [["Rb", "4e", 0, 0, 0.1508], ["I", "4e", 0, 0, 0.3092], ["I", "4e", 0, 0, 0.4421]]}}, "notes_on_the_results": {"notes": ["No moments survive from a start with parallel spins.", "The band gap is indirect, from a point near k = (0.19, 0.15, 1) to the zone-boundary point k = (0, 0, 1). The least direct gap lies at a point near k = (0.11, 0.11, 1). Here k is in the reciprocal axes of the conventional cell."], "on_the_method": {"known_error": "On compounds with a large volume per atom in our tests, it missed measured formation enthalpies by 0.06 eV per atom and volumes by 1.7% on average. Its competing phases and elements may have used any of our builds. Put on one zero, their energies agreed within 0.13 meV per atom in nine of ten, but about one magnetic run in fifty ended in another state."}}, "run_times": {"relaxation_and_ground_state": ["The learned potential PET-MAD, first guess at the structure, which DFT may not use (6 atoms): 10 s on 4 vCPUs (AMD EPYC).", "Our DFT code, r²SCAN+rVV10 single point, 2 runs (6 atoms): 5 s (25 k-points) and 9 s (49 k-points, spin-polarised) on 4 vCPUs (Intel Xeon).", "Our DFT code, r²SCAN+rVV10 relaxation, 2 runs (6 atoms): 15 s (49 k-points, 8 steps) and 24 s (128 k-points, 6 steps) on 4 vCPUs (Intel Xeon).", "Our DFT code, r²SCAN+rVV10 single point with band energies, 2 runs (6 atoms, 49 k-points): 10 s (bands at 21 k-points) and 15 s (bands at 50 k-points) on 4 vCPUs (Intel Xeon).", "Our DFT code, r²SCAN+rVV10+SOC single point with band energies (6 atoms, 25 k-points, bands at 9 k-points): 25 s on 4 vCPUs (Intel Xeon).", "Our DFT code, r²SCAN+rVV10+SOC single point with band energies (6 atoms, 25 k-points, with a search for the band edges over many further k-points): 8 s on 16 vCPUs (AMD EPYC).", "Together these used 9.7 vCPU-minutes."]}}